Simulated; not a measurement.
{"formula": "PrFe2Ge2", "space_group": "I4/mmm", "property": "magnetic moments under pressure", "method": {"name": "r²SCAN, from cells of slightly less and more volume with the shape and atoms relaxed, at 0 K", "program": "our DFT code", "known_error": "In our tests of r²SCAN on three strongly magnetic metals, the net moment's fall with pressure was within 12% of the measured one in two of them, but three times too small in YFe₂, and in 29 crystals whose d ln m/d ln V was 1 or more, another meta-GGA found no magnetic order in half, and typically differed by a factor of two in the rest; none of those tests used our PAW files with 4f in the core."}, "notes": ["The remaining notes are on the crystal's structure and ground state.", "Pr is calculated as trivalent, with its 4f electrons held in the core, so their moment and levels are left out. Its PAW file is pslibrary's, regenerated with an added f projector that was set by agreement with VASP.", "r²SCAN puts the magnetic metals Cr, Fe and Co too low in energy beside many of their compounds, so one that has been made can seem unstable, most of all where that element is among its competing phases.", "r²SCAN can give a metal moments that are too large, or that the real one lacks, and can choose the wrong order."], "structure": {"cell": {"a": 4.034, "c": 10.953}, "sites": [["Pr", "2a", 0, 0, 0], ["Fe", "4d", 0, 0.5, 0.25], ["Ge", "4e", 0, 0, 0.381]], "relaxed_in": "r²SCAN", "starting_structure": "a measured one from the Crystallography Open Database"}, "values": {"log_moment_slope_with_log_volume": 0.61, "hydrostatic_bulk_modulus_GPa": 104}, "ground_state": {"method": "r²SCAN", "program": "our DFT code", "energy_above_hull_meV_per_atom": 19, "magnetic_order_without_4f_moments": "ferromagnetic"}, "notes_on_the_results": {"notes": ["With 2% less and more volume (steps of 0.02 in ln V), and the shape and atoms relaxed, in the same magnetic order, the pressure changes by +2.19 and −1.98 GPa, which is a bulk modulus of 104 GPa. Each 1% of volume changes a by 0.33% and c by 0.34%.", "The integral of the spin density's size, which is 1.27 μB per atom, changes by −1.21% when squeezed and by +1.22% when stretched, so d ln m/d ln V is 0.61. The net moment changes by −0.059 and +0.064 μB per formula unit."]}, "run_times": {"this_property": ["Our DFT code, r²SCAN relaxation in a fixed cell, 5 runs (5 atoms, 972 k-points, spin-polarised): from 10 s (1 step) to 15 s (3 steps) on 16 vCPUs (AMD EPYC), summing to 61 s."]}}